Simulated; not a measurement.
{"about": "The threshold displacement energy is the least kinetic energy that one atom of a crystal has to be given for a defect to be left behind. It decides which ions and electrons damage the crystal in plasma etching, ion implantation and electron microscopy, and it depends strongly on the direction of the kick.", "case": "O, bonded to 3 Hf, in HfO2 (monoclinic baddeleyite structure), kicked in one direction (about 3° off [0 1 0], 40° from pointing at a bonded neighbour)", "series": ["Displacing O, bonded to 3 Hf, in HfO2 (monoclinic baddeleyite structure), as the kick's direction (indexed in axes of about 5.1, 5.2 and 5.3 Å, with β = 99°) changes", "Displacing an atom X, bonded to 3 A, in crystals AX2 of the monoclinic baddeleyite structure, with the kick's direction fixed (about 3° off [0 1 0], 40° from pointing at a bonded neighbour), as the crystal changes"], "method": "Born–Oppenheimer molecular dynamics in r²SCAN, in VASP (plane waves to 400 eV, the PAW files Hf_pv, O_GW_new, the Γ point alone, no spin, and Gaussian smearing of 0.1 eV), in a cell of 192 atoms at the lattice constants of r²SCAN. One atom of the relaxed crystal is given the kick, and our own velocity Verlet integrator moves the atoms on VASP's forces. Friction on the half of the atoms that lie farthest from the kick stands in for the rest of the crystal. A trajectory ends once every atom is back on a site of its own element, though not necessarily its first one, or once the damage has stopped changing. What is left is then relaxed, and counts as damage if an atom is still out of place and the cell lies over 0.5 eV above the perfect one. The kick is raised in strides of 20%, or more while no atom gets far, and the first stride that leaves damage is halved. Where an atom first went over 1.8 bonds and came back, at under two thirds of the threshold, the kicks 9.5% on either side are tried too.", "limits": "The nuclei are classical and start at rest, with no thermal or zero-point motion, which would blur the threshold. The electrons stay in their lowest state without spin, so excited states and doping play no part. The cell as a whole is neutral, though a vacancy and an interstitial in it can take opposite charges. Damage counts as lasting if it's still there at the end, however small the barrier to its healing, so much of it may not survive at room temperature. A stronger kick doesn't always leave more damage, and a narrow window of damage can be missed between the kicks that were tried, or below them.", "tests_of_the_method": "The cell's size, the friction and the rules for ending a trajectory were tested without DFT, on 180 thresholds in eight classical models of Si, diamond, SiC, GaN, CdTe, quartz and MgO, against longer runs in cells of about 4,000 atoms with no friction, and with the damage relaxed in both. Of the thresholds for any damage, 60% were the same and 86% within 20%, but 8% differed by over a factor of 1.5, and those for a vacancy and an interstitial did about as well. In the same models a search in steps of 9.5% found a lower window of damage in a tenth of the cases, a median 30% lower. The PAW files' errors at short range are from two free atoms' energy in r²SCAN, in VASP at 400 eV, less that with all electrons, in PySCF. Of 24 relaxed vacancy–interstitial pairs that were drawn at random (in Al2O3, AlN, GaAs, Ge, MgO, Si3N4, SiC, SiGe, SiO2), and run for 0.5 ps at about 250 K, 24 lasted. ", "lab_check": "In oxides this method missed its check against measurements. It sets r²SCAN's least threshold for a vacancy and an interstitial, over 10 to 16 directions, against one study's least threshold for each atom, as measured by irradiation with electrons: Al in Al2O3, 16.4 against 18 eV (−9%, Radiation Effects 74, 181 (1983)); O in Al2O3, 21.6 against 76 eV (−72%, Radiation Effects 74, 181 (1983)); O in MgO, 19.7 against 49 eV (−60%, J. Chem. Phys. 90, 807 (1989)). Other measurements for O in Al2O3 run from 40 to 90 eV. The median error is 60%, against a pass mark of 25%. Of the 3 pairs whose measured values differ by a factor of 1.5 or more, 3 are in the right order, against a mark of 80%, and the error in their log ratios is 81% of those ratios' size, against a mark of 50%. That is 3 of the 6 atoms that were planned, and the rest were left out for their cost and their little use in chips. Our damage may be among any element and has to last only a picosecond or less, whereas a measurement is put down to one element, and sees only defects that last far longer. The cause of the miss isn't known. These lowest pairs were each run for 0.5 ps at about 280 K and at 890 K. That of O in Al2O3 healed in one of its two runs, but the next lowest, at 23.7 eV, lasted, as did the other two.", "crystal_in_r²SCAN": {"name": "HfO2 (monoclinic baddeleyite structure)", "axes_in_which_directions_are_indexed_Å": {"a": [5.091, 0.0, -0.01], "b": [0.0, 5.159, 0.0], "c": [-0.857, 0.0, 5.198]}, "volume_per_atom_Å³": 11.37, "masses_Da": {"Hf": 178.49, "O": 16.0}, "shortest_distance_between_the_supercell's_images_Å": 13.4, "the_struck_atom's_bonds_Å": {"Hf": [2.03, 2.04, 2.13]}, "the_struck_atom's_Bader_charge": -1.28, "mean_Bader_charges": {"Hf": 2.63, "O": -1.32}}, "direction": {"name": "about 3° off [0 1 0], 40° from pointing at a bonded neighbour", "unit_vector": [-0.039, 0.999, -0.035], "atoms_near_its_line": [{"element": "Hf", "ahead_Å": 1.53, "aside_Å": 1.34}, {"element": "O", "ahead_Å": 2.52, "aside_Å": 1.24}, {"element": "O", "ahead_Å": 3.06, "aside_Å": 1.79}, {"element": "O", "ahead_Å": 3.46, "aside_Å": 1.88}, {"element": "Hf", "ahead_Å": 4.0, "aside_Å": 1.92}, {"element": "Hf", "ahead_Å": 4.61, "aside_Å": 1.82}]}, "threshold_displacement_energy_in_r²SCAN": {"for_any_lasting_damage": {"eV": 21.6, "between_eV": [20.6, 22.6]}, "for_a_vacancy_and_an_interstitial": {"eV": 21.6, "between_eV": [20.6, 22.6]}, "about": "Each is the middle of the two kicks that it lies between. The second needs an empty site: one that is left over when as many sites as possible are each given an atom of their own, within 0.8 of their shortest bond, or 0.65 for an atom of another element that has a nearer site. The second is usually sought up to three times the first, or 153 eV. The first also counts switched bonds and swapped atoms, if they cost over 0.5 eV. Either counts damage among any of the crystal's elements, and not only the struck one."}, "kicks_tried_in_r²SCAN": [{"kick_eV": 11.9, "outcome": "no damage: the crystal healed", "farthest_move_of_the_struck_atom_Å": 2.13, "most_kinetic_energy_of_another_atom_eV": 1.0, "fs": 107, "steps": 44, "drift_in_energy_as_percent_of_the_kick": 1.5}, {"kick_eV": 14.3, "outcome": "no damage: the crystal healed", "farthest_move_of_the_struck_atom_Å": 2.4, "most_kinetic_energy_of_another_atom_eV": 1.5, "fs": 191, "steps": 72, "drift_in_energy_as_percent_of_the_kick": 2.6}, {"kick_eV": 17.2, "outcome": "no damage: the crystal healed", "farthest_move_of_the_struck_atom_Å": 2.69, "most_kinetic_energy_of_another_atom_eV": 2.4, "fs": 282, "steps": 104, "drift_in_energy_as_percent_of_the_kick": 2.9}, {"kick_eV": 20.6, "outcome": "no damage: the crystal healed", "farthest_move_of_the_struck_atom_Å": 3.35, "most_kinetic_energy_of_another_atom_eV": 3.2, "fs": 347, "steps": 129, "drift_in_energy_as_percent_of_the_kick": 1.7}, {"kick_eV": 22.6, "outcome": "damage (empty sites: 1 O; atoms between sites or sharing one: 2 O)", "farthest_move_of_the_struck_atom_Å": 4.26, "most_kinetic_energy_of_another_atom_eV": 4.8, "stored_energy_eV": 4.97, "fs": 749, "steps": 241, "drift_in_energy_as_percent_of_the_kick": 0.4}, {"kick_eV": 24.8, "outcome": "damage (empty sites: 1 O; atoms between sites or sharing one: 1 O; atoms that are shifted, but keep their neighbours: 1 O)", "farthest_move_of_the_struck_atom_Å": 4.61, "most_kinetic_energy_of_another_atom_eV": 7.2, "stored_energy_eV": 5.17, "fs": 684, "steps": 231, "drift_in_energy_as_percent_of_the_kick": 1.5}], "course_of_the_weakest_damaging_kick_in_r²SCAN": {"kick_eV": 22.6, "columns": ["fs", "the struck atom's distance from its site, Å", "its kinetic energy, eV", "the cell's potential energy, eV"], "rows": [[2.73, 0.44, 20.84, 1.76], [4.1, 0.66, 18.67, 3.92], [5.5, 0.86, 16.26, 6.25], [8.56, 1.25, 14.33, 7.56], [12.8, 1.74, 13.22, 7.68], [19.09, 2.39, 9.65, 10.14], [27.69, 3.1, 2.71, 15.69], [41.2, 3.4, 1.48, 13.88], [63.52, 3.15, 0.36, 15.36], [95.12, 3.72, 1.19, 13.74], [138.59, 4.06, 0.24, 13.42], [209.28, 3.72, 0.36, 11.91], [314.28, 3.75, 0.13, 10.95], [468.03, 3.81, 0.03, 9.36], [704.27, 3.83, 0.02, 7.55]], "highest_potential_energy": {"eV": 15.69, "as_percent_of_the_kick": 69, "fs": 27.7, "the_struck_atom's_distance_from_its_site_Å": 3.1}, "most_kinetic_energy_of_another_atom": {"element": "O", "eV": 4.83, "fs": 38.3}, "closest_approaches_Å": {"Hf–Hf": 2.96, "Hf–O": 1.53, "O–O": 1.26}, "error_of_the_PAW_files_for_two_free_atoms_that_close_as_percent_of_the_kick": {"Hf–O": 0.2, "O–O": 0.3}}, "what_it_leaves_in_r²SCAN": {"kick_eV": 22.6, "the_struck_atom_ends": "on another site of its own element, 3.8 Å from its start", "empty_sites": [{"element": "O", "from_the_struck_atom's_site_Å": 0.0}], "atoms_out_of_place": 2, "those_atoms": [{"atom": "another O (number 93)", "moved_Å": 2.48, "nearest_site": "O", "from_that_site_Å": 0.95, "from_the_nearest_empty_site_or_its_periodic_image_Å": 6.28, "neighbours_Å": [["Hf", 2.06], ["Hf", 2.12], ["Hf", 2.12]]}, {"atom": "another O (number 131)", "moved_Å": 1.45, "nearest_site": "O", "from_that_site_Å": 1.45, "from_the_nearest_empty_site_or_its_periodic_image_Å": 6.63, "neighbours_Å": [["Hf", 2.07], ["Hf", 2.08], ["Hf", 2.16]]}], "atoms_that_took_a_like_atom's_site": 1, "stored_energy_eV": 4.97, "stored_as_percent_of_the_kick": 22}, "energies_by_method": {"about": "Single points in VASP, without spin, on the r²SCAN structures from the kick of 22.6 eV, each less the perfect cell's energy in the same method. They show how far the methods agree on the energies behind the threshold, and aren't thresholds themselves.", "potential_energy_of_its_highest_frame": {"r²SCAN": {"eV": 15.69}, "PBEsol": {"eV": 14.88, "percent_over_r²SCAN": -5.1}, "RPBE": {"eV": 15.51, "percent_over_r²SCAN": -1.1}, "HSE06": {"eV": 15.42, "percent_over_r²SCAN": -1.7}, "with_other_settings": {"r²SCAN on four k-points": {"eV": 15.7, "percent_over_r²SCAN": 0.1}}, "the_methods_agree_on_its_sign": true}, "energy_stored_in_the_relaxed_damage": {"r²SCAN": {"eV": 4.97}, "PBEsol": {"eV": 4.77, "percent_over_r²SCAN": -4.0}, "RPBE": {"eV": 4.8, "percent_over_r²SCAN": -3.3}, "HSE06": {"eV": 5.12, "percent_over_r²SCAN": 3.1}, "with_other_settings": {"r²SCAN on four k-points": {"eV": 4.97, "percent_over_r²SCAN": 0.0}}, "the_methods_agree_on_its_sign": true}, "spin": "In r²SCAN, a start from parallel moments on the atoms around the damage finds no lower state with spin."}, "projectiles_from_r²SCAN's_threshold_for_any_damage": {"about": "The least energy with which each could hand a free atom of this element 21.6 eV, in one head-on collision. These aren't a real ion's thresholds: it loses energy on its way in and pushes on several atoms at once, but in a compound can hand on more by way of another element's atom.", "ions_eV": {"H": 96.8, "He": 33.7, "B": 22.4, "F": 21.8, "Ar": 26.4, "As": 37.2, "Xe": 55.8}, "electron_keV": 139.0}, "structures": {"about": "Lengths are in Å, positions are Cartesian, and atoms are counted from 0.", "primitive_cell": {"symbols": ["Hf", "Hf", "Hf", "Hf", "O", "O", "O", "O", "O", "O", "O", "O"], "cell": [[5.0915, 0.0, -0.0104], [0.0, 5.1587, 0.0], [-0.8572, 0.0, 5.1976]], "positions": [[0.4599, 0.216, 4.1151], [3.7744, 4.9427, 1.0721], [3.3457, 2.7954, 3.6709], [0.8885, 2.3634, 1.5163], [0.2476, 3.8289, 0.1092], [3.9866, 1.3299, 5.078], [4.4152, 1.2495, 2.4792], [-0.181, 3.9092, 2.708], [2.0543, 0.856, 0.8077], [2.1799, 4.3027, 4.3795], [2.6085, 3.4354, 1.7807], [1.6257, 1.7234, 3.4065]]}, "struck_atom_of_the_primitive_cell": 8, "supercell_in_primitive_vectors": [[2, 0, 2], [1, -1, -2], [2, 2, 0]], "struck_atom_of_the_supercell": {"number": 8, "starts_at": [2.055, 0.856, 0.809]}, "supercell_after_the_kick_of_22.6_eV": {"symbols": ["Hf", "Hf", "Hf", "Hf", "O", "O", "O", "O", "O", "O", "O", "O", "Hf", "Hf", "Hf", "Hf", "O", "O", "O", "O", "O", "O", "O", "O", "Hf", "Hf", "Hf", "Hf", "O", "O", "O", "O", "O", "O", "O", "O", "Hf", "Hf", "Hf", "Hf", "O", "O", "O", "O", "O", "O", "O", "O", "Hf", "Hf", "Hf", "Hf", "O", "O", "O", "O", "O", "O", "O", "O", "Hf", "Hf", "Hf", "Hf", "O", "O", "O", "O", "O", "O", "O", "O", "Hf", "Hf", "Hf", "Hf", "O", "O", "O", "O", "O", "O", "O", "O", "Hf", "Hf", "Hf", "Hf", "O", "O", "O", "O", "O", "O", "O", "O", "Hf", "Hf", "Hf", "Hf", "O", "O", "O", "O", "O", "O", "O", "O", "Hf", "Hf", "Hf", "Hf", "O", "O", "O", "O", "O", "O", "O", "O", "Hf", "Hf", "Hf", "Hf", "O", "O", "O", "O", "O", "O", "O", "O", "Hf", "Hf", "Hf", "Hf", "O", "O", "O", "O", "O", "O", "O", "O", "Hf", "Hf", "Hf", "Hf", "O", "O", "O", "O", "O", "O", "O", "O", "Hf", "Hf", "Hf", "Hf", "O", "O", "O", "O", "O", "O", "O", "O", "Hf", "Hf", "Hf", "Hf", "O", "O", "O", "O", "O", "O", "O", "O", "Hf", "Hf", "Hf", "Hf", "O", "O", "O", "O", "O", "O", "O", "O"], "cell": [[8.4685, 0.0, 10.3744], [6.806, -5.1587, -10.4056], [10.183, 10.3175, -0.0208]], "positions": [[0.45, 0.17, 4.14], [3.73, 4.86, 1.14], [3.34, 2.71, 3.69], [0.78, 2.53, 1.61], [0.16, 3.81, 0.1], [3.97, 1.3, 5.1], [4.44, 1.16, 2.51], [-0.18, 3.91, 2.73], [3.01, 4.23, -0.71], [2.16, 4.24, 4.31], [2.69, 3.1, 1.67], [1.67, 1.55, 3.29], [6.44, 0.23, -1.12], [9.71, 4.95, -4.14], [9.29, 2.81, -1.55], [6.81, 2.4, -3.7], [6.15, 3.88, -5.07], [9.91, 1.34, -0.13], [10.35, 1.24, -2.73], [5.74, 3.9, -2.47], [8.0, 0.86, -4.41], [8.11, 4.29, -0.84], [8.55, 3.44, -3.44], [7.57, 1.74, -1.8], [5.56, 0.2, 4.14], [8.85, 4.94, 1.04], [8.43, 2.8, 3.67], [5.99, 2.35, 1.52], [5.35, 3.78, 0.12], [9.07, 1.34, 5.07], [9.49, 1.25, 2.47], [4.86, 3.86, 2.73], [7.12, 0.82, 0.81], [7.26, 4.29, 4.38], [7.68, 3.43, 1.77], [6.7, 1.73, 3.42], [4.68, 0.16, 9.29], [8.01, 4.94, 6.27], [7.58, 2.83, 8.85], [5.11, 2.35, 6.73], [4.47, 3.81, 5.31], [8.6, 1.26, 10.4], [8.62, 1.23, 7.67], [4.05, 3.9, 7.89], [6.29, 0.86, 6.0], [6.38, 4.3, 9.54], [6.84, 3.43, 6.98], [5.89, 1.69, 8.61], [5.54, 5.36, 4.12], [8.88, 10.09, 1.07], [8.43, 7.95, 3.64], [5.96, 7.5, 1.51], [5.37, 8.95, 0.13], [9.07, 6.45, 5.02], [9.53, 6.43, 2.42], [4.96, 9.06, 2.72], [7.14, 6.01, 0.8], [7.29, 9.47, 4.35], [7.72, 8.58, 1.75], [6.72, 6.87, 3.41], [11.49, 0.23, -1.12], [14.83, 4.93, -4.14], [14.41, 2.79, -1.54], [11.94, 2.36, -3.7], [11.3, 3.83, -5.1], [14.96, 1.31, -0.15], [15.48, 1.29, -2.75], [10.85, 3.91, -2.52], [13.09, 0.85, -4.4], [13.2, 4.28, -0.85], [13.65, 3.44, -3.45], [12.66, 1.73, -1.82], [10.64, 0.24, 4.09], [13.97, 4.94, 1.05], [13.54, 2.81, 3.63], [11.06, 2.37, 1.49], [10.43, 3.85, 0.07], [14.17, 1.35, 5.05], [14.6, 1.26, 2.45], [9.97, 3.89, 2.65], [12.22, 0.88, 0.77], [12.31, 4.24, 4.38], [12.75, 3.49, 1.77], [11.82, 1.71, 3.36], [9.77, 0.12, 9.14], [12.99, 5.01, 6.28], [12.66, 2.79, 8.88], [10.2, 2.39, 6.71], [9.58, 3.84, 5.28], [13.28, 1.28, 10.28], [13.73, 1.26, 7.66], [9.13, 3.92, 7.89], [11.38, 0.89, 5.99], [11.26, 6.21, 7.98], [11.89, 3.47, 7.0], [10.94, 1.69, 8.64], [11.52, 5.38, -1.12], [14.82, 10.13, -4.15], [14.4, 7.94, -1.55], [11.95, 7.51, -3.74], [11.3, 8.99, -5.13], [15.05, 6.5, -0.15], [15.44, 6.43, -2.74], [10.87, 9.05, -2.58], [13.13, 6.03, -4.42], [13.21, 9.53, -0.71], [13.63, 8.65, -3.4], [12.68, 6.91, -1.83], [10.66, 5.38, 4.0], [14.19, 10.0, 1.1], [13.52, 7.94, 3.66], [11.1, 7.53, 1.44], [10.49, 8.99, 0.04], [14.18, 6.51, 5.05], [14.61, 6.41, 2.45], [10.02, 9.07, 2.66], [12.3, 6.1, 0.7], [12.29, 9.33, 4.47], [12.74, 8.81, 1.81], [11.9, 6.81, 3.2], [9.89, 5.47, 9.34], [13.07, 10.04, 6.32], [12.34, 7.77, 8.93], [10.21, 7.44, 6.61], [9.56, 8.96, 5.26], [13.26, 6.4, 10.3], [13.8, 6.41, 7.67], [9.16, 9.08, 7.87], [11.51, 6.24, 5.63], [11.63, 9.62, 9.5], [11.83, 8.59, 7.07], [10.56, 7.36, 9.89], [15.76, 0.28, 4.06], [19.11, 4.94, 1.03], [18.63, 2.81, 3.66], [16.3, 2.34, 1.37], [15.48, 3.87, 0.08], [19.26, 1.32, 5.06], [19.69, 1.22, 2.47], [15.1, 3.91, 2.68], [17.14, 0.46, 1.14], [17.46, 4.32, 4.35], [17.95, 3.44, 1.77], [16.9, 1.79, 3.41], [16.62, 5.35, -1.12], [19.9, 10.1, -4.17], [19.48, 7.95, -1.55], [17.02, 7.53, -3.71], [16.36, 9.0, -5.11], [20.17, 6.5, -0.14], [20.54, 6.4, -2.73], [15.95, 9.09, -2.51], [18.2, 6.03, -4.42], [18.34, 9.5, -0.87], [18.74, 8.59, -3.46], [17.73, 6.94, -1.8], [15.72, 5.37, 4.1], [19.06, 10.1, 1.04], [18.65, 7.94, 3.63], [16.22, 7.44, 1.5], [15.58, 8.95, 0.09], [19.28, 6.48, 5.04], [19.72, 6.41, 2.44], [15.15, 9.0, 2.69], [17.34, 5.95, 0.8], [17.47, 9.46, 4.33], [17.92, 8.57, 1.73], [16.93, 6.86, 3.38], [14.85, 5.38, 9.28], [18.18, 10.09, 6.21], [17.75, 7.93, 8.82], [15.28, 7.53, 6.71], [14.66, 9.0, 5.28], [18.41, 6.49, 10.23], [18.85, 6.42, 7.63], [14.24, 9.06, 7.87], [16.48, 6.02, 5.99], [16.66, 9.5, 9.54], [17.03, 8.59, 6.94], [16.06, 6.88, 8.6], [20.84, 5.36, 4.07], [24.13, 10.17, 1.01], [23.68, 7.96, 3.66], [21.29, 7.54, 1.46], [20.62, 9.0, 0.07], [24.36, 6.48, 5.04], [24.74, 6.43, 2.46], [20.2, 9.08, 2.66], [22.48, 6.03, 0.77], [22.52, 9.46, 4.36], [22.99, 8.62, 1.75], [21.98, 6.9, 3.38]]}}, "run_times": ["r²SCAN relaxation of the crystal's own cell in VASP (12 atoms): 1,256 s on 16 vCPUs (AMD EPYC).", "r²SCAN relaxation in VASP (192 atoms): 913 s on 32 vCPUs (AMD EPYC).", "a leg of a r²SCAN trajectory in VASP, 15 runs (192 atoms): 729 to 7,804 s each on 32 vCPUs (AMD EPYC, Intel Xeon).", "r²SCAN relaxation after a trajectory, in VASP, 2 runs (192 atoms): 1,016 to 1,428 s each on 32 vCPUs (AMD EPYC).", "single points in VASP (r²SCAN, PBEsol, RPBE), 3 runs (192 atoms): 399 to 533 s each on 32 vCPUs (AMD EPYC).", "single point in VASP (r²SCAN), 4 runs (192 atoms): 493 to 1,221 s each on 32 vCPUs (AMD EPYC).", "single points in VASP (r²SCAN, HSE06), 3 runs (192 atoms): 2,518 to 2,812 s each on 32 vCPUs (AMD EPYC).", "r²SCAN single point in VASP, with Bader's charges by critic2 (192 atoms): 284 s on 32 vCPUs (AMD EPYC)."]}